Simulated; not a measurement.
{"formula": "BeO", "crystal": "BeO", "space_group": "P6_3mc", "property": "how much a point defect lowers the lattice thermal conductivity", "of": {"defect": "C on Be's site", "site": "2b (0.3333, 0.6667, 0.0001)", "charge": 2, "unpaired_electrons": 0, "guest's_distance_from_that_site_in_r²SCAN_Å": 0.0, "masses_amu": {"C": 12.0, "Be": 9.0}, "1e20_per_cm3_as_percent_of_the_atoms": 0.069}, "series": ["Defects on Be's site in BeO, at a charge of +2, as scatterers of heat", "C on Be's site in BeO, at each charge, as a scatterer of heat", "C on Be's site in different crystals, at a charge of +2, as a scatterer of heat"], "method": {"programs": "VASP 6.6.1 for the forces, phono3py 4.13 for three-phonon scattering and the Boltzmann equation, FourPhonon 1.3 for four-phonon scattering, and our own scripts for the sum over the three lowest branches, isotope scattering (by Tamura's formula), relaxations, force constants and T-matrix", "steps": ["The defect's spin and starting structure were taken from a separate search of ours in VASP, among several structures. By that search's energies in r²SCAN, set against HSE06's band edges, this is its stable charge for Fermi levels from 0 to 5.02 eV above the valence-band top, in a gap of 9.56 eV.", "It was relaxed in r²SCAN in supercells of 72 and 192 sites, and from r²SCAN's structure in HSE06 and in PBEsol in 72, each at that method's own lattice constants, in a uniform background charge. Since one k-point can distort a defect in the small supercell, r²SCAN relaxed it there with 3 symmetric ones, and the force that one alone then leaves was taken out of the other two methods' relaxations. Its distances and stretching constants are given for the large supercell in r²SCAN, and for the small one in the other two.", "In each of those, force constants were calculated for the guest and its first neighbours, and for any far-moved or spin-bearing atoms and their neighbours, by moves of ±0.02 Å, with symmetry used for equivalent atoms. In r²SCAN's small supercell that was done for the nearest 18 atoms, out to about the second neighbours, and every method takes the outer ones' part from there. HSE06 and PBEsol take the change from the small supercell to the large one from r²SCAN. Further out, to about 7 Å, the change in the force constants comes from the defect's strain and the pure crystal's third-order constants.", "Each phonon's rate of scattering is the T-matrix's, which holds to all orders for one defect in an endless crystal (after Mingo and others, 2010). It's averaged over the defect's orientations, multiplied by the concentration, and added to the phonon's other rates. A rate that is given for a frequency is a weighted mean over the phonons within about 12% of it, each scaled to it as the fourth power (or within about 20% and as the square, for the pure crystal's). So near a sharp resonance it can be far from the rate at that very frequency. Mass and bonds interfere, so their separate parts don't add up to the whole. A resonance here is a frequency at which one scattering channel's phase shift rises through an odd multiple of π/2, where that channel scatters as strongly as it can. It may be sharp or very broad, and is counted only if the shift goes on by at least 0.1π before it falls back. The shifts are found with the crystal's spectrum smoothed over about 0.2% of its highest frequency, so a resonance that needs a sharper feature of that spectrum, such as a flat band's edge, isn't counted. In 200 tests on coarser grids of frequencies and wavevectors, 96% gave the same result within 3%. In the others the lowest resonance moved by up to 60%, or was found on only one grid.", "The pure crystal was relaxed in each method, at 0 K and with no thermal expansion. HSE06's was relaxed in r²SCAN with the hybrid's change in the forces and stress added, as found in a supercell of 72 atoms.", "Its harmonic force constants come from moving each atom by ±0.02 Å, in r²SCAN in a supercell of 192 atoms. HSE06's and PBEsol's are those, plus the method's own difference from r²SCAN in 72 atoms. Each supercell has one k-point, away from Γ, and a cutoff of 420 eV. The dipoles' long-range part has VASP's Born charges in PBEsol, and the electronic permittivity in r²SCAN from our DFT code. It's multiplied by 0.97 in HSE06 and 0.87 in PBEsol, as fitted to their distant force constants.", "Its third- and fourth-order constants were fitted to the forces in small, randomly shaken supercells, in r²SCAN and in PBEsol. HSE06 has no fit of its own. It takes r²SCAN's, with the third order multiplied by 1.06, the ratio of the two methods' cubic forces in one shaken supercell.", "The conductivity is the lattice's alone, with three-phonon, four-phonon and natural isotope scattering, and is a mean over directions unless one is named. Relaxation times were summed over a mesh of 10,625 wavevectors, except in the three lowest branches, which our own script summed over 6,000 distinct ones that crowd towards Γ. There the three- and four-phonon rates are interpolated, with the three-phonon ones near Γ calculated on meshes two and four times as fine. For longer waves than were calculated, both are taken to fall as the square of the frequency. What the full solution of the Boltzmann equation adds to the relaxation times' result was taken from a mesh of 2,025 wavevectors, and the tunnelling between branches was added."], "known_error": "This method missed our pass mark against measurements at 300 K. For 11 impurities that give few free carriers, r²SCAN's added thermal resistivity is typically off by a factor of 1.6, either way, where the mark was 1.5. The worst three are off by 2.5 to 3, and the conductivity itself typically by 22%. Of 21 pairs of their samples that differ clearly, 15 are in the right order. A twelfth impurity gave no result. No oxide is in that check. It's much worse for dopants that give free carriers. For five in Si, 3C-SiC and GaN, the measured added resistivity is typically four times r²SCAN's, and can be far more, probably because the carriers' own scattering is left out. So these values aren't those of a crystal with that many free carriers. The change in the force constants is cut off beyond the nearest atoms, in every method alike. Against r²SCAN's own forces for a frozen sound wave, on ten dopants, that put the bonds' part of the scattering off by about 10% in the middle of the acoustic band, and by a typical factor of 1.5 (2.7 at worst) at the lowest frequencies tested, either way. Against published calculations of 12 defects, r²SCAN's added resistivity is within 40% for nine. For three shallow dopants it's about two to four times smaller than theirs, which we haven't explained."}, "results": {"r²SCAN": {"mean_conductivity_at_300_K_without_free_carriers_W_per_m_K": {"pure": 348, "1e17 per cm³": 347, "1e18 per cm³": 342, "1e19 per cm³": 298, "1e20 per cm³": 170, "1e21 per cm³": 80.0}, "defects_per_cm3_that_lower_it_by": {"a tenth": 6.4e+18, "half": 9.4e+19}, "with_1e20_defects_per_cm3": {"fall_at_300_K_percent": 51, "added_thermal_resistivity_at_300_K_m_K_per_kW": 3.0, "conductivity_at_300_K_with_part_of_the_scattering_W_per_m_K": {"the change of mass alone": 337, "the change of the bonds alone": 173}, "other_conductivities_W_per_m_K": {"across c, at 300 K": {"pure": 346, "with_defects": 171}, "along c, at 300 K": {"pure": 353, "with_defects": 169}, "at 200 K": {"pure": 692, "with_defects": 300}, "at 400 K": {"pure": 228, "with_defects": 128}, "at 600 K": {"pure": 131, "with_defects": 88.6}, "with boundaries that limit free paths to 20 nm, at 300 K": {"pure": 55.0, "with_defects": 39.5}, "with boundaries that limit free paths to 100 nm, at 300 K": {"pure": 155, "with_defects": 81.2}, "with boundaries that limit free paths to 1000 nm, at 300 K": {"pure": 291, "with_defects": 135}}, "below_which_half_of_the_heat_is_carried_by_relaxation_times_at_300_K": {"frequency_THz": {"pure": 11}, "free_path_nm": {"pure": 87}}, "mean_scattering_rates_of_phonons_at_300_K_per_ns": {"3 THz": {"by_the_defects": 0.21, "by_their_mass_alone": 0.0054, "by_their_bonds_alone": 0.19, "in_the_pure_crystal": 11}, "4 THz": {"by_the_defects": 0.8, "by_their_mass_alone": 0.018, "by_their_bonds_alone": 0.72, "in_the_pure_crystal": 22}, "6 THz": {"by_the_defects": 6.5, "by_their_mass_alone": 0.1, "by_their_bonds_alone": 5.7, "in_the_pure_crystal": 56}, "8 THz": {"by_the_defects": 37, "by_their_mass_alone": 0.4, "by_their_bonds_alone": 33, "in_the_pure_crystal": 85}, "12 THz": {"by_the_defects": 170, "by_their_mass_alone": 3.3, "by_their_bonds_alone": 170, "in_the_pure_crystal": 73}, "16 THz": {"by_the_defects": 220, "by_their_mass_alone": 3.6, "by_their_bonds_alone": 220, "in_the_pure_crystal": 89}}}, "lowest_resonance": {"frequency_THz": 13}, "the_guest's_neighbours": [{"to": "3 O", "distance_Å": 1.42, "stretching_constant_eV_per_Å2": 9.3}, {"to": "1 O", "distance_Å": 1.43, "stretching_constant_eV_per_Å2": 8.4}], "Be's_neighbours_in_the_pure_crystal": [{"to": "3 O", "distance_Å": 1.64, "stretching_constant_eV_per_Å2": 5.0}, {"to": "1 O", "distance_Å": 1.65, "stretching_constant_eV_per_Å2": 4.6}], "principal_stiffnesses_against_moving_that_atom_alone_eV_per_Å2": {"C": [38.3, 39.4, 39.4], "Be in the pure crystal": [15.8, 16.9, 16.9]}}, "HSE06": {"mean_conductivity_at_300_K_without_free_carriers_W_per_m_K": {"pure": 377, "1e17 per cm³": 377, "1e18 per cm³": 370, "1e19 per cm³": 322, "1e20 per cm³": 183, "1e21 per cm³": 85.0}, "defects_per_cm3_that_lower_it_by": {"a tenth": 6.3e+18, "half": 9.1e+19}, "with_1e20_defects_per_cm3": {"fall_at_300_K_percent": 52, "added_thermal_resistivity_at_300_K_m_K_per_kW": 2.8, "conductivity_at_300_K_with_part_of_the_scattering_W_per_m_K": {"the change of mass alone": 366, "the change of the bonds alone": 185}, "other_conductivities_W_per_m_K": {"across c, at 300 K": {"pure": 374, "with_defects": 184}, "along c, at 300 K": {"pure": 385, "with_defects": 181}, "at 200 K": {"pure": 749, "with_defects": 324}, "at 400 K": {"pure": 249, "with_defects": 137}, "at 600 K": {"pure": 146, "with_defects": 96.1}, "with boundaries that limit free paths to 20 nm, at 300 K": {"pure": 56.8, "with_defects": 40.7}, "with boundaries that limit free paths to 100 nm, at 300 K": {"pure": 162, "with_defects": 84.5}, "with boundaries that limit free paths to 1000 nm, at 300 K": {"pure": 312, "with_defects": 142}}, "below_which_half_of_the_heat_is_carried_by_relaxation_times_at_300_K": {"frequency_THz": {"pure": 11}, "free_path_nm": {"pure": 92}}, "mean_scattering_rates_of_phonons_at_300_K_per_ns": {"3 THz": {"by_the_defects": 0.21, "by_their_mass_alone": 0.0052, "by_their_bonds_alone": 0.19, "in_the_pure_crystal": 12}, "4 THz": {"by_the_defects": 0.79, "by_their_mass_alone": 0.017, "by_their_bonds_alone": 0.71, "in_the_pure_crystal": 22}, "6 THz": {"by_the_defects": 6.4, "by_their_mass_alone": 0.097, "by_their_bonds_alone": 5.7, "in_the_pure_crystal": 51}, "8 THz": {"by_the_defects": 37, "by_their_mass_alone": 0.38, "by_their_bonds_alone": 33, "in_the_pure_crystal": 75}, "12 THz": {"by_the_defects": 170, "by_their_mass_alone": 3.1, "by_their_bonds_alone": 160, "in_the_pure_crystal": 73}, "16 THz": {"by_the_defects": 210, "by_their_mass_alone": 3.2, "by_their_bonds_alone": 210, "in_the_pure_crystal": 85}}}, "lowest_resonance": {"frequency_THz": 13}, "the_guest's_neighbours": [{"to": "4 O", "distance_Å": 1.42, "stretching_constant_eV_per_Å2": 10.9}], "Be's_neighbours_in_the_pure_crystal": [{"to": "3 O", "distance_Å": 1.64, "stretching_constant_eV_per_Å2": 5.5}, {"to": "1 O", "distance_Å": 1.65, "stretching_constant_eV_per_Å2": 5.1}], "principal_stiffnesses_against_moving_that_atom_alone_eV_per_Å2": {"C": [41.9, 43.0, 43.0], "Be in the pure crystal": [16.7, 17.8, 17.8]}}, "PBEsol": {"mean_conductivity_at_300_K_without_free_carriers_W_per_m_K": {"pure": 366, "1e17 per cm³": 366, "1e18 per cm³": 361, "1e19 per cm³": 318, "1e20 per cm³": 188, "1e21 per cm³": 88.2}, "defects_per_cm3_that_lower_it_by": {"a tenth": 7.2e+18, "half": 1.1e+20}, "with_1e20_defects_per_cm3": {"fall_at_300_K_percent": 49, "added_thermal_resistivity_at_300_K_m_K_per_kW": 2.6, "conductivity_at_300_K_with_part_of_the_scattering_W_per_m_K": {"the change of mass alone": 357, "the change of the bonds alone": 190}, "other_conductivities_W_per_m_K": {"across c, at 300 K": {"pure": 362, "with_defects": 188}, "along c, at 300 K": {"pure": 376, "with_defects": 186}, "at 200 K": {"pure": 738, "with_defects": 334}, "at 400 K": {"pure": 241, "with_defects": 139}, "at 600 K": {"pure": 140, "with_defects": 95.9}, "with boundaries that limit free paths to 20 nm, at 300 K": {"pure": 55.7, "with_defects": 40.5}, "with boundaries that limit free paths to 100 nm, at 300 K": {"pure": 158, "with_defects": 85.2}, "with boundaries that limit free paths to 1000 nm, at 300 K": {"pure": 301, "with_defects": 144}}, "below_which_half_of_the_heat_is_carried_by_relaxation_times_at_300_K": {"frequency_THz": {"pure": 10}, "free_path_nm": {"pure": 91}}, "mean_scattering_rates_of_phonons_at_300_K_per_ns": {"3 THz": {"by_the_defects": 0.22, "by_their_mass_alone": 0.0059, "by_their_bonds_alone": 0.2, "in_the_pure_crystal": 12}, "4 THz": {"by_the_defects": 0.83, "by_their_mass_alone": 0.019, "by_their_bonds_alone": 0.74, "in_the_pure_crystal": 22}, "6 THz": {"by_the_defects": 6.9, "by_their_mass_alone": 0.11, "by_their_bonds_alone": 6.0, "in_the_pure_crystal": 49}, "8 THz": {"by_the_defects": 38, "by_their_mass_alone": 0.45, "by_their_bonds_alone": 34, "in_the_pure_crystal": 70}, "12 THz": {"by_the_defects": 160, "by_their_mass_alone": 2.9, "by_their_bonds_alone": 150, "in_the_pure_crystal": 74}, "16 THz": {"by_the_defects": 220, "by_their_mass_alone": 2.9, "by_their_bonds_alone": 220, "in_the_pure_crystal": 94}}}, "lowest_resonance": {"frequency_THz": 13}, "the_guest's_neighbours": [{"to": "4 O", "distance_Å": 1.43, "stretching_constant_eV_per_Å2": 9.0}], "Be's_neighbours_in_the_pure_crystal": [{"to": "3 O", "distance_Å": 1.65, "stretching_constant_eV_per_Å2": 5.6}, {"to": "1 O", "distance_Å": 1.65, "stretching_constant_eV_per_Å2": 5.1}], "principal_stiffnesses_against_moving_that_atom_alone_eV_per_Å2": {"C": [37.1, 38.3, 38.3], "Be in the pure crystal": [16.0, 17.0, 17.0]}}}, "agreement": "At 300 K, 1e20 of these defects per cm³ lower the mean conductivity by 51% in r²SCAN, 52% in HSE06 and 49% in PBEsol. So the methods agree closely on the added resistivity, whose largest value is 1.15 times the smallest. Beside that of the Be that it replaces, the guest's mean stiffness is 136% higher in r²SCAN, 145% higher in HSE06 and 127% higher in PBEsol. In every method the change of the bonds alone scatters more than that of mass. The lowest resonance is at 13 THz in r²SCAN, 13 THz in HSE06 and 13 THz in PBEsol.", "structure": {"host": {"cell_in_Å": {"r²SCAN": {"a": 2.693, "c": 4.374}, "HSE06": {"a": 2.684, "c": 4.36}, "PBEsol": {"a": 2.694, "c": 4.376}}, "sites_in_r²SCAN": [["Be", "2b", 0.3333, 0.6667, 0.0001], ["O", "2b", 0.3333, 0.6667, 0.3779]], "starting_structure": "a measured one from the Crystallography Open Database"}, "the_guest's_place_in_r²SCAN_as_fractions_of_the_cell": [0.333, 0.667, 0.0], "nearby_atoms_in_r²SCAN_in_Å_from_the_guest_with_x_along_a_and_y_in_the_plane_of_a_and_b": [["C", 0.0, 0.0, 0.0], ["O", 1.16, -0.67, -0.47], ["O", 0.0, 1.34, -0.47], ["O", -1.16, -0.67, -0.47], ["O", 0.0, 0.0, 1.43], ["Be", 1.42, -0.82, 2.19], ["Be", 0.0, 1.64, 2.19], ["Be", -1.42, -0.82, 2.19], ["Be", -1.43, 2.35, 0.04], ["Be", 1.32, -2.41, 0.04], ["Be", 2.75, 0.06, 0.04], ["Be", 1.42, 2.35, 0.04], ["Be", -2.75, 0.06, 0.04], ["Be", -1.32, -2.41, 0.04], ["Be", 1.33, -0.77, -2.3], ["Be", 0.0, 1.53, -2.3], ["Be", -1.33, -0.77, -2.3], ["O", 0.0, 0.0, -2.77]]}, "notes": {"on all the methods": ["These values are for this defect alone, spread at random, with no clusters or precipitates. The higher concentrations may be far more than the crystal can dissolve.", "A charged defect comes with free carriers or with other defects that balance its charge, and their own scattering is left out, as is any heat that carriers conduct. For a shallow dopant, the free carriers can scatter more than the dopant does.", "The charge's pull on the ions is included only within the supercell. In 16 tests in r²SCAN, carrying it on to 11 Å by Coulomb's law typically raised the added resistivity by about 10% (from −4 to +21%), so it's probably a little low here, unless other charges screen that pull. The rates at the lowest frequencies typically rose by half, and at most nearly threefold, while some others fell. In 56 more tests it moved the lowest resonance by over 10% in about a tenth, and at most by a factor of two.", "Spin–orbit coupling is left out.", "In r²SCAN, the added resistivity at 1e20 per cm³ changes by 1% without the finest mesh of wavevectors, by relaxation times, and by 3.5% if the second neighbours' own force constants come from the strain alone.", "The pure crystal's own force constants and scattering rates were calculated once beforehand, in 112 core-hours, which the runs below leave out.", "VASP prints its BRMIX warning once in a charged cell's first, rough run, since that starts from neutral atoms' density. That one is harmless."]}, "run_times": ["r²SCAN relaxation in VASP (72 atoms): 306 s on 32 vCPUs (Intel Xeon).", "r²SCAN relaxation in VASP, 2 runs (72 to 192 atoms): 48 to 759 s each on 16 vCPUs (AMD EPYC).", "r²SCAN force constants in VASP, 3 runs (72 to 192 atoms): 1,025 to 1,379 s each on 16 vCPUs (AMD EPYC, Intel Xeon).", "the change in the force constants, and the supercell's stability, 4 runs: 1 to 2 s each on 4 vCPUs (AMD EPYC, Intel Xeon).", "the T-matrix, and the Boltzmann equation in phono3py, 3 runs: 198 to 330 s each on 16 vCPUs (AMD EPYC).", "the scattering's phase shifts, for any resonances, 3 runs: 67 to 86 s each on 16 vCPUs (AMD EPYC, Intel Xeon).", "HSE06 relaxation in VASP (72 atoms): 262 s on 16 vCPUs (AMD EPYC).", "HSE06 force constants in VASP (72 atoms): 1,082 s on 16 vCPUs (AMD EPYC).", "PBEsol relaxation in VASP (72 atoms): 71 s on 16 vCPUs (AMD EPYC).", "PBEsol force constants in VASP (72 atoms): 148 s on 16 vCPUs (AMD EPYC)."]}